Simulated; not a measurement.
{"material": "amorphous Sn₆₇Al₃₃ oxide", "family": "amorphous oxide semiconductors", "design": {"base": "Sn", "second": "Al", "second_percent": 33, "third": null, "third_percent": 0, "fourth": null, "fourth_percent": 0}, "nominal_atomic_percent": {"Al": 11.64, "O": 64.73, "Sn": 23.63}, "method": "One cell of this glass, which learned potentials quenched from the melt and DFT then relaxed. One cell's values scatter about the glass's. Springs kept the hot anions from pairing. So fast a quench leaves more disorder than a real glass has, and the composition may really crystallise or unmix. VASP then calculated the cells in r²SCAN+rVV10 at one k-point, without spin. A cell counts as relaxed if no force is over 0.15 eV/Å. A learned potential proposes how the ions follow a strain or a field, and directions in which it slides are pinned. That can leave one cell's modulus a fifth too high. The moduli are Voigt's averages, an upper bound. Neighbours are counted within 1.32 times the cation's usual distance to its three nearest anions, and their means are over the cations. The mean bond length averages each kind of bond's median. The formation energy is from the elements' crystals and molecules, whose runs had their own cutoff and k-meshes, with no correction. The electrons' responses are plain r²SCAN's. The spectrum is of independent electrons on a finer mesh, with the empty bands raised by HSE06's shift. Tauc's line is fitted where α is 30,000 to 200,000 per cm, and no gap is given where it ends well below the cells' lowest transitions. The index is at 633 nm, from ε∞ in a finite field, with that spectrum's dispersion.", "check_against_measurements": {"summary": "Against measurements on dense films and bulk glasses of oxides and oxynitrides, this method's mean error, and its root-mean-square error in a change, were: density 1% low and 5% (45 cases); Young's modulus 18% low and 21% (29 cases); index 1% high and 3% (34 cases); dielectric constant κ 3% low and 37% (76 cases); Tauc gap 13% low and 23% (31 cases, and 1 with no value). Over amorphous materials of all sorts, they were 1% high and 2% for 50 bond lengths, and 1% high and 13% for 53 coordination numbers. No formation energy or thermal conductivity was compared.", "properties": {"density": {"bar": "met", "least_change_taken_as_resolved": "12%"}, "Young's modulus": {"bar": "missed, with an error in a change of 21% (23% among films), against a bar of 11% and 64% for predicting no change", "least_change_taken_as_resolved": "26%"}, "refractive index": {"bar": "missed, with an error in a change of 4.1% among films, against a bar of 3.5% and 19% for predicting no change", "least_change_taken_as_resolved": "7%"}, "dielectric constant κ": {"bar": "missed, with an error in a change of 37% (45% among films), against a bar of 15% and 90% for predicting no change", "least_change_taken_as_resolved": "57%"}, "mean bond length": {"bar": "missed, with an error in a change of 2.7% among films, against a bar of 2% and 22% for predicting no change", "least_change_taken_as_resolved": "4%"}, "mean coordination number": {"bar": "missed, with an error in a change of 13% (15% among films), against a bar of 10% and 69% for predicting no change", "least_change_taken_as_resolved": "17%"}}}, "atoms_in_the_cell": {"Al": 12, "O": 66, "Sn": 24}, "density_g_per_cm3": 6.004, "youngs_modulus_gpa": 178.514, "mean_coordination": 5.917, "mean_bond_length_angstrom": 2.019, "formation_energy_ev_per_atom": -2.178, "bulk_modulus_gpa": 152.858, "shear_modulus_gpa": 68.377, "failures": [], "structure_from_the_learned_potential": {"cubic_cell_side_angstrom": 10.543, "positions_angstrom": {"Al": [[8.614, 8.029, 8.642], [6.089, 2.91, 8.592], [7.478, 5.596, 7.626], [10.101, 10.19, 7.456], [0.708, 8.648, 4.872], [5.138, 7.419, 2.346], [9.868, 5.238, 1.637], [0.096, 10.34, 2.741], [9.81, 6.286, 6.333], [5.054, 6.952, 8.213], [5.836, 9.409, 10.112], [3.13, 3.219, 8.113]], "O": [[5.779, 1.089, 8.029], [10.099, 9.252, 9.094], [4.958, 6.092, 9.874], [8.87, 0.875, 8.202], [1.211, 7.002, 9.435], [2.591, 4.361, 9.479], [2.27, 7.605, 4.787], [8.239, 4.826, 0.945], [3.453, 6.931, 7.307], [2.964, 1.598, 7.349], [3.787, 1.25, 4.552], [8.931, 5.208, 3.316], [8.523, 7.717, 2.47], [6.002, 8.276, 0.922], [7.37, 3.62, 7.044], [6.983, 7.136, 8.617], [8.66, 9.031, 7.046], [1.25, 0.895, 1.868], [7.349, 2.44, 2.084], [5.755, 5.822, 7.024], [6.215, 6.009, 1.806], [4.665, 0.183, 10.318], [5.621, 9.694, 6.24], [8.051, 6.251, 6.072], [3.922, 8.691, 2.968], [7.252, 2.151, 9.855], [6.278, 8.1, 3.707], [3.881, 4.42, 4.84], [7.412, 9.539, 9.235], [4.953, 8.724, 8.686], [5.022, 3.703, 2.054], [0.798, 10.447, 4.455], [1.69, 2.688, 4.36], [7.881, 1.1, 5.903], [8.794, 7.402, 10.376], [2.508, 9.791, 8.819], [6.202, 0.145, 3.43], [6.406, 5.487, 4.287], [1.476, 5.427, 3.946], [3.953, 1.308, 1.879], [9.899, 7.455, 4.99], [9.731, 1.953, 0.196], [7.04, 0.097, 0.866], [7.2, 4.674, 9.211], [9.759, 9.793, 1.069], [3.666, 6.378, 1.879], [8.863, 0.04, 3.245], [9.328, 6.256, 8.101], [4.907, 3.092, 10.055], [2.111, 1.736, 9.997], [0.981, 6.471, 6.915], [0.739, 9.101, 6.668], [0.623, 8.637, 3.013], [2.045, 8.807, 0.835], [9.915, 3.517, 8.309], [2.534, 3.757, 1.691], [9.266, 2.58, 4.539], [0.033, 4.51, 10.47], [3.138, 9.859, 6.002], [6.255, 2.935, 4.361], [2.024, 4.203, 7.087], [0.534, 6.533, 1.537], [10.089, 4.513, 5.955], [0.217, 1.213, 6.712], [4.785, 3.5, 7.514], [10.44, 3.622, 2.189]], "Sn": [[4.62, 9.865, 4.468], [3.508, 2.85, 3.302], [0.145, 8.131, 0.324], [0.103, 3.977, 4.122], [8.746, 0.31, 10.177], [1.024, 2.679, 0.82], [5.679, 4.241, 5.798], [7.99, 6.886, 4.207], [1.948, 1.062, 5.614], [7.199, 10.39, 7.26], [2.726, 0.13, 0.501], [2.502, 5.72, 5.711], [7.0, 6.362, 0.013], [2.089, 7.314, 2.725], [4.115, 10.454, 7.732], [0.773, 5.119, 8.607], [9.207, 2.614, 6.625], [7.655, 1.502, 3.953], [5.686, 1.78, 0.899], [1.933, 8.11, 7.912], [6.908, 4.324, 2.747], [8.749, 3.542, 9.966], [3.92, 4.736, 0.48], [7.44, 9.34, 2.397]]}}, "structure_relaxed_by_dft": {"cubic_cell_side_angstrom": 10.536, "positions_angstrom": {"Al": [[8.604, 8.025, 8.627], [6.088, 2.911, 8.59], [7.468, 5.599, 7.62], [10.095, 10.185, 7.45], [0.709, 8.646, 4.869], [5.134, 7.414, 2.332], [9.866, 5.228, 1.628], [0.09, 10.333, 2.743], [9.804, 6.286, 6.327], [5.048, 6.951, 8.206], [5.832, 9.405, 10.105], [3.128, 3.224, 8.09]], "O": [[5.774, 1.092, 8.027], [10.093, 9.241, 9.085], [4.953, 6.089, 9.863], [8.863, 0.874, 8.195], [1.201, 6.996, 9.432], [2.59, 4.359, 9.462], [2.278, 7.609, 4.774], [8.229, 4.811, 0.949], [3.449, 6.934, 7.303], [2.96, 1.599, 7.351], [3.795, 1.248, 4.555], [8.93, 5.204, 3.311], [8.512, 7.708, 2.456], [6.003, 8.265, 0.914], [7.368, 3.62, 7.046], [6.973, 7.133, 8.606], [8.651, 9.028, 7.034], [1.244, 0.885, 1.867], [7.352, 2.433, 2.088], [5.744, 5.818, 7.013], [6.203, 5.997, 1.802], [4.659, 0.183, 10.304], [5.623, 9.676, 6.226], [8.042, 6.26, 6.071], [3.921, 8.693, 2.95], [7.254, 2.149, 9.848], [6.269, 8.09, 3.699], [3.882, 4.422, 4.831], [7.408, 9.531, 9.227], [4.952, 8.722, 8.676], [5.026, 3.7, 2.063], [0.804, 10.442, 4.45], [1.691, 2.688, 4.36], [7.868, 1.107, 5.906], [8.782, 7.391, 10.363], [2.503, 9.784, 8.831], [6.199, 0.143, 3.432], [6.408, 5.481, 4.285], [1.478, 5.43, 3.945], [3.958, 1.292, 1.893], [9.891, 7.457, 4.988], [9.73, 1.951, 0.192], [7.025, 0.09, 0.86], [7.195, 4.675, 9.205], [9.741, 9.788, 1.068], [3.662, 6.375, 1.871], [8.858, 0.03, 3.261], [9.32, 6.257, 8.094], [4.918, 3.099, 10.062], [2.13, 1.733, 10.003], [0.976, 6.469, 6.911], [0.738, 9.1, 6.665], [0.614, 8.632, 3.008], [2.043, 8.782, 0.831], [9.915, 3.514, 8.304], [2.54, 3.744, 1.686], [9.263, 2.578, 4.538], [0.03, 4.514, 10.463], [3.138, 9.849, 6.01], [6.245, 2.923, 4.366], [2.026, 4.204, 7.067], [0.532, 6.528, 1.535], [10.075, 4.516, 5.954], [0.218, 1.216, 6.713], [4.785, 3.493, 7.508], [10.438, 3.617, 2.19]], "Sn": [[4.615, 9.855, 4.465], [3.511, 2.848, 3.307], [0.132, 8.122, 0.325], [0.106, 3.977, 4.122], [8.731, 0.317, 10.169], [1.023, 2.669, 0.821], [5.677, 4.237, 5.792], [7.991, 6.878, 4.2], [1.948, 1.063, 5.614], [7.185, 10.382, 7.252], [2.728, 0.118, 0.512], [2.503, 5.725, 5.706], [6.994, 6.357, 0.014], [2.084, 7.316, 2.711], [4.106, 10.449, 7.74], [0.776, 5.114, 8.598], [9.203, 2.611, 6.623], [7.65, 1.499, 3.959], [5.682, 1.778, 0.908], [1.926, 8.107, 7.914], [6.908, 4.318, 2.744], [8.746, 3.541, 9.958], [3.915, 4.734, 0.479], [7.435, 9.337, 2.394]]}}, "run_times": ["melt and quench on the learned potential PET-MAD-S 1.6 (with VASP's single points, to correct its pressure), 6 runs (102 atoms): 2,286 to 4,999 s each on 16 vCPUs (AMD EPYC, Intel Xeon).", "r²SCAN+rVV10 relaxation in VASP, 6 runs (102 atoms): 350 to 954 s each on 16 vCPUs (AMD EPYC).", "r²SCAN response to a field in VASP, 4 runs (102 atoms): 1,038 to 2,095 s each on 16 vCPUs (AMD EPYC, Intel Xeon).", "r²SCAN+rVV10 force constants in VASP, 4 runs (102 atoms): 686 to 1,490 s each on 16 vCPUs (AMD EPYC, Intel Xeon).", "r²SCAN+rVV10 elastic constants in VASP, 6 runs (102 atoms): 800 to 1,755 s each on 16 vCPUs (AMD EPYC, Intel Xeon).", "HSE06 levels in VASP, 4 runs (102 atoms): 203 to 371 s each on 16 vCPUs (AMD EPYC).", "r²SCAN optical spectrum in VASP, 4 runs (102 atoms): 983 to 1,701 s each on 16 vCPUs (AMD EPYC, Intel Xeon)."]}